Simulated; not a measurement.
{"formula": "Ta3WRu2", "space_group": "Imma", "property": "electric field gradients and quadrupole couplings", "method": {"name": "r²SCAN", "program": "dft", "known_error": "In our tests on 74 crystals, 83 quadrupole couplings of various elements lay typically 10% from the measured ones, and within 25% four times in five, though small ones can be far off."}, "notes": ["The gradients are for atoms at rest. Vzz is the tensor's principal value of largest size. A coupling is the size of eQVzz/h, for the isotope's tabulated quadrupole moment Q (Stone, IAEA, INDC(NDS)-0833, 2021). A site's number counts its element's sites in the structure's order.", "Spin–orbit coupling is left out, which can move the gradients at and beside Ta and W. In our tests it moved some heavy elements' by next to nothing, and Bi's in Bi₂Se₃ by over half.", "We haven't compared a gradient at W with measurement, so the known error doesn't cover it."], "caution": "Some of these results are doubtful; see the notes after them.", "values": {"sites": {"Ta1": {"Vzz_1e21_V_per_m2": -5.82, "asymmetry": 0.75, "isotope": "181Ta", "quadrupole_coupling_size_MHz": 446, "highest_NQR_line_MHz": 89.9}, "Ta2": {"Vzz_1e21_V_per_m2": 4.82, "asymmetry": 0.5, "isotope": "181Ta", "quadrupole_coupling_size_MHz": 369, "highest_NQR_line_MHz": 77.1}, "W": {"Vzz_1e21_V_per_m2": 5.24, "asymmetry": 0.27}, "Ru1": {"Vzz_1e21_V_per_m2": 4.21, "asymmetry": 0.0, "Vzz_axis": "along b", "isotope": "101Ru", "quadrupole_coupling_size_MHz": 46.9, "highest_NQR_line_MHz": 14.1}, "Ru2": {"Vzz_1e21_V_per_m2": -5.26, "asymmetry": 0.05, "Vzz_axis": "along b", "isotope": "101Ru", "quadrupole_coupling_size_MHz": 58.6, "highest_NQR_line_MHz": 17.6}}}, "structure": {"cell": {"a": 4.478, "b": 6.386, "c": 13.46}, "sites": [["Ta", "4a", 0, 0, 0], ["Ta", "8h", 0, 0.0026, 0.3325], ["W", "4e", 0, 0.25, 0.1645], ["Ru", "4e", 0, 0.25, 0.5036], ["Ru", "4e", 0, 0.25, 0.8334]], "relaxed_in": "r²SCAN", "starting_structure": "a guess, made by putting other elements into another crystal's structure, and relaxing or resizing it with learned potentials"}, "ground_state": {"method": "r²SCAN", "program": "dft", "energy_above_hull_meV_per_atom": 9, "magnetic_order": "none"}, "notes_on_the_results": {"notes": ["By Löwdin's projections, Ru1's d orbitals hold 7.31 electrons, and dxy + dx²−y² − (dxz + dyz)/2 − dz² is −0.01, with z along the axis of Vzz; Ru2's d orbitals hold 7.31 electrons, and dxy + dx²−y² − (dxz + dyz)/2 − dz² is −0.01, with z along the axis of Vzz. These counts move charge from anions to cations, so they compare only between sites with like neighbours, and to about 0.03 electron. A positive imbalance makes Vzz more positive, but uneven p orbitals, which aren't counted, often outweigh it.", "At Ta1, Ta2 and W, a coarser mesh of k-points may change the gradient by up to a quarter, or by 0.04 × 10²¹ V/m² where it is small."]}, "run_times": {"this_property": ["r²SCAN single point with electric field gradients, 2 runs (12 atoms): 7 s (480 k-points) and 17 s (960 k-points) on 16 vCPUs (AMD EPYC).", "r²SCAN single point (12 atoms, 480 k-points): 16 s on 16 vCPUs (AMD EPYC).", "Together these used 11 vCPU-minutes."]}}